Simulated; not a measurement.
{"formula": "TmZn", "space_group": "Pm-3m", "property": "relaxed structure and ground state", "method": {"name": "PBEsol", "program": "our DFT code", "in_general": "The crystal is relaxed with density functional theory in our DFT code, a plane-wave PAW code, using PBEsol, a GGA functional, with spin. DFT starts from a learned potential's guess (PET-MAD or PET-OMat) where that lies near the starting structure, and from the starting structure too where the guess goes far. A few collinear magnetic orders are tried wherever a moment survives, and the relaxation keeps the starting symmetry unless such an order lowers it. All this is at 0 K, for perfectly ordered crystals, without zero-point energy, spin–orbit coupling, a Hubbard U or long-range dispersion forces.", "caveats": ["Holding 4f in the core can leave false steps in formation energy against La and Lu, which keep it in the valence. We haven't measured them in PBEsol. A frozen 4f shell overstates the lanthanides' contraction. In our r²SCAN tests against measured cells, insulators' volumes were typically 2% too large with Pr or Nd and 1 to 2% too small with Dy to Tm, against 0.5% too large with Y, La or Lu.", "Our PAW files hold the 4f electrons of Tm in the core, as those of a trivalent ion, so its 4f moments and levels are left out unless a method treats that shell by name."]}, "notes": ["Tm is calculated as trivalent, with its 4f electrons held in the core, so their moment and levels are left out. Its PAW file is pslibrary's, regenerated by Quantum ESPRESSO 7.5's atomic code with an added f projector that was set by agreement with VASP.", "Holding 4f in the core can leave false steps in formation energy against La and Lu, which keep it in the valence. We haven't measured them in PBEsol. A frozen 4f shell overstates the lanthanides' contraction. In our r²SCAN tests against measured cells, insulators' volumes were typically 2% too large with Pr or Nd and 1 to 2% too small with Dy to Tm, against 0.5% too large with Y, La or Lu."], "structure": {"cell": {"a": 3.459}, "sites": [["Tm", "1a", 0, 0, 0], ["Zn", "1b", 0.5, 0.5, 0.5]], "relaxed_in": "PBEsol", "starting_structure": "a measured one from the Crystallography Open Database", "before_relaxation": {"space_group": "Pm-3m", "cell": {"a": 3.514}, "sites": [["Tm", "1a", 0, 0, 0], ["Zn", "1b", 0.5, 0.5, 0.5]]}}, "values": {"volume_Å3_per_atom": 20.69, "density_g_per_cm3": 9.4, "formation_energy_eV_per_atom": -0.352, "band_gap_eV": 0.0, "magnetic_order_without_4f_moments": "none"}, "measured": ["Measured at an unlisted temperature: a = 3.514 Å (Sov. J. Contemp. Phys. 25, 24, 1990; COD 1539463). The relaxed volume is 4.6% smaller."], "notes_on_the_results": {"notes": ["Relaxed TmZn: space group Pm-3m, 2 atoms in the primitive cell, 20.69 Å³ per atom, 9.40 g/cm³", "Neighbours: Tm has 8 Zn at 3.00 Å and 6 Tm at 3.46 Å. Zn has 8 Tm at 3.00 Å [cube]. The shortest Zn–Zn distance is 3.46 Å.", "Formation energy: −0.352 eV per atom, from hcp Tm (space group P6_3/mmc) and hcp Zn (space group P6_3/mmc).", "Magnetism: no moments. No lower state came from starting with parallel or opposed spins. Tm's 4f moment is left out, since its 4f electrons are held in the core.", "Band gap (PBEsol): none, so it is a metal. The density of states at the Fermi level, averaged over about 0.1 eV, is 1.09 per eV per atom."]}, "run_times": {"this_calculation": ["The learned potential PET-OMat, first guess at the structure, which DFT may not use (2 atoms): 7 s on 4 vCPUs (Intel Xeon).", "Our DFT code, PBEsol single point, 13 runs: from 2 s (2 atoms, 1,458 k-points, light settings) to 12 s (4 atoms, 864 k-points, spin-polarised, light settings) on 4 vCPUs (Intel Xeon), summing to 73 s.", "Our DFT code, PBEsol relaxation, 2 runs (2 atoms): 11 s (5,324 k-points, 4 steps) and 18 s (2,000 k-points, 7 steps) on 4 vCPUs (Intel Xeon).", "Our DFT code, PBEsol single point with band energies (2 atoms, 11×11×11 k-mesh, bands at 190 k-points): 4 s on 4 vCPUs (Intel Xeon).", "Together these used 7.5 vCPU-minutes."]}}